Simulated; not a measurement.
{"formula": "Na3Ag3CoCl8", "space_group": "R-3m", "property": "magnetic ground state among collinear orders", "method": {"name": "r²SCAN+U (U = 2.3 eV on Co)", "program": "dft", "known_error": "On oxides and halides with a U in our tests, it told rightly whether a magnet has a net moment or is an antiferromagnet in 158 of 184, missed measured ordered moments by 0.3 μB on average, and gave an order to 10 of 11 that really have none. Its competing phases and elements may have used any of our builds. Put on one zero, their energies agreed within 0.13 meV per atom in nine of ten, but about one magnetic run in fifty ended in another state."}, "notes": ["The moments are spins alone, and a site's is that within a sphere whose radius is about 0.4 of its atom's shortest bond.", "A label such as Cl2 counts that element's sites, in the structure's order.", "In our tests on five chlorides and bromides, the gap in r²SCAN with a U was up to 1.5 eV too narrow."], "caution": "Some of these results are doubtful; see the notes after them.", "structure": {"cell": {"a": 7.9, "c": 18.893}, "sites": [["Na", "9d", 0.5, 0, 0.5], ["Ag", "9e", 0.5, 0, 0], ["Co", "3b", 0, 0, 0.5], ["Cl", "6c", 0, 0, 0.25], ["Cl", "18h", 0.1492, 0.8508, 0.5753]], "relaxed_in": "r²SCAN+U (U = 2.3 eV on Co)", "starting_structure": "a calculated one from the Alexandria database"}, "values": {"magnetic_order": "antiferromagnetic", "kind_of_order_is_decided_in_this_method": false, "net_moment_μB_per_formula_unit": 0.0, "site_moments_μB": {"Co": [2.7, -2.7], "Cl2": [0.03, -0.03]}, "list_of_orders": [{"order": "the ground state's order (spins opposed in 2/3 of the Co–Co pairs at 7.78 Å)", "energy_meV_per_magnetic_atom": -0.4}, {"order": "spins opposed in all of the Co–Co pairs at 7.78 Å", "energy_meV_per_magnetic_atom": -0.3}, {"order": "spins opposed in 1/3 of the Co–Co pairs at 7.78 Å", "energy_meV_per_magnetic_atom": -0.3}, {"order": "parallel spins", "energy_meV_per_magnetic_atom": 0}]}, "ground_state": {"method": "r²SCAN+U", "program": "dft", "energy_above_hull_meV_per_atom": 12}, "notes_on_the_results": {"notes": ["By their coarse meshes of k-points, the list's energies can be several meV off.", "The magnetic order is undecided, since the lowest states are too close to rank with confidence. One of them has a net moment of 3.0 μB per formula unit, and the values are for another. Spins are opposed in 2/3 of the Co–Co pairs at 7.78 Å and in 2/3 at 7.90 Å. The spins form alternating (012) layers, 5.5 Å apart. With its spins parallel, the net moment is 3.00 μB per formula unit, which counts the spin outside the spheres too. The spins lie 7.8 Å or more apart and hardly couple, so they would be paramagnetic at all but the lowest temperatures.", "This is the lowest state found from five collinear starts. The list's distances and energies, per Co, are from rougher runs with fewer k-points, on the structure relaxed from parallel spins. With the full k-points, and relaxed only where that promised a gain, this state lies 0.4 meV per Co below parallel spins. Relaxing this order promised next to no gain, so its structure is the one to which the parallel start relaxed. The list leaves out the state without moments, which lies at +2600.", "The electrons with a U may settle in several states, and this is the lowest that a search found in this cell."]}}